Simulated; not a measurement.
{"formula": "ScN", "space_group": "Fm-3m", "property": "relaxed structure and ground state", "method": {"name": "r²SCAN+D3", "program": "dft", "in_general": "The crystal is relaxed with density functional theory in a plane-wave PAW code, using r²SCAN+D3, with spin. That is r²SCAN, a meta-GGA functional, with the D3(BJ) correction for dispersion forces. DFT starts from a learned potential's guess (PET-MAD or PET-OMat) where that lies near the starting structure, and from the starting structure too where the guess goes far. A few collinear magnetic orders are tried wherever a moment survives, and the relaxation keeps the starting symmetry unless such an order lowers it. All this is at 0 K, for perfectly ordered crystals, without zero-point energy, spin–orbit coupling or a Hubbard U. D3 adds an attraction between pairs of atoms, whose strength goes by their elements and their numbers of neighbours. It is used with Becke–Johnson damping and without its three-body term. D4 has one, but its pair terms differ too, since they depend on charges and have other fitted numbers. In the binding between layers, chains or molecules, that difference outweighed the triples in about half of 38 crystals that we compared. For some elements the pairs' strength can change abruptly with the number of neighbours, which put steps of up to 75 meV per atom in the energies of their measured crystals as we scaled the cells. Such steps turned up with Cr, Mn, Fe, Co, Ni, Ge, Mo, Tc, Ru, Pd, In, Sn, W, Re, Tl and Pb, though seldom with some of them."}, "values": {"volume_Å3_per_atom": 11.24, "density_g_per_cm3": 4.35, "formation_energy_eV_per_atom": -2.263, "band_gap_eV": 0.31, "least_direct_gap_eV": 1.27, "magnetic_order": "none"}, "structure": {"cell": {"a": 4.48}, "sites": [["Sc", "4a", 0, 0, 0], ["N", "4b", 0.5, 0.5, 0.5]], "relaxed_in": "r²SCAN+D3", "starting_structure": "a measured one from the Crystallography Open Database", "before_relaxation": {"space_group": "Fm-3m", "cell": {"a": 4.5}, "sites": [["Sc", "4a", 0, 0, 0], ["N", "4b", 0.5, 0.5, 0.5]]}}, "measured": ["Measured at an unlisted temperature: a = 4.500 Å (Schuster and Bauer, Journal of the Less-Common Metals 109, 345, 1985; COD 1539297). The relaxed volume is 1.3% smaller."], "notes_on_the_results": {"notes": ["Relaxed ScN: space group Fm-3m, 2 atoms in the primitive cell, 11.24 Å³ per atom, 4.35 g/cm³", "Neighbours: Sc has 6 N at 2.24 Å and 12 Sc at 3.17 Å [ScN₆ octahedron]. N has 6 Sc at 2.24 Å.", "Formation energy: −2.263 eV per atom, from hcp Sc (space group P6_3/mmc, ferromagnetic in r²SCAN+D3, unlike the real metal; the moments lower it by about 40 meV per atom) and N₂ molecules.", "Magnetism: no moments survive from a start with parallel spins.", "Band gap (r²SCAN+D3): 0.31 eV, indirect, from Γ to X. The least direct gap is 1.27 eV, at X."]}, "run_times": {"this_calculation": ["r²SCAN+D3 single point, 5 runs (2 atoms): from 2 s (7×7×7 k-mesh, spin-polarised) to 3 s (16×16×16 k-mesh) on 4 vCPUs (AMD EPYC), summing to 11 s.", "r²SCAN+D3 relaxation (2 atoms, 9×9×9 k-mesh, 4 steps): 3 s on 4 vCPUs (AMD EPYC).", "r²SCAN+D3 single point with band energies, 2 runs (2 atoms, 10×10×10 k-mesh): 2 s (bands at 12 k-points) and 3 s (bands at 177 k-points) on 4 vCPUs (AMD EPYC).", "s-dftd3, D3 dispersion energies at several volumes (2 atoms): 1 s on 4 vCPUs (Intel Xeon).", "Together these used 80 vCPU-seconds."]}}